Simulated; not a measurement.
{"formula": "Sc8PTe3Se3", "space_group": "R-3m", "property": "electric field gradients and quadrupole couplings", "method": {"name": "r²SCAN", "program": "dft", "known_error": "In our tests on 74 crystals, 83 quadrupole couplings of various elements lay typically 10% from the measured ones, and within 25% four times in five, though small ones can be far off."}, "notes": ["The gradients are for atoms at rest. Vzz is the tensor's principal value of largest size. A coupling is the size of eQVzz/h, for the isotope's tabulated quadrupole moment Q (Stone, IAEA, INDC(NDS)-0833, 2021). A site's number counts its element's sites in the structure's order.", "Spin–orbit coupling is left out, which can move the gradients at and beside Te. In our tests it moved some heavy elements' by next to nothing, and Bi's in Bi₂Se₃ by over half."], "caution": "Some of these results are doubtful; see the notes after them.", "values": {"sites": {"Sc1": {"Vzz_1e21_V_per_m2": 0.48, "asymmetry": 0.0, "Vzz_axis": "along c", "isotope": "45Sc", "quadrupole_coupling_size_MHz": 2.53, "highest_NQR_line_MHz": 0.542}, "Sc2": {"Vzz_1e21_V_per_m2": -1.06, "asymmetry": 0.04, "Vzz_axis": "towards a neighbouring P", "isotope": "45Sc", "quadrupole_coupling_size_MHz": 5.64, "highest_NQR_line_MHz": 1.21}, "P": {"Vzz_1e21_V_per_m2": -0.16, "asymmetry": 0.0}, "Te": {"Vzz_1e21_V_per_m2": 4.66, "asymmetry": 0.3}, "Se": {"Vzz_1e21_V_per_m2": -1.62, "asymmetry": 0.08}}}, "structure": {"cell": {"a": 7.859, "c": 19.826}, "sites": [["Sc", "6c", 0, 0, 0.2636], ["Sc", "18h", 0.1576, 0.8424, 0.0699], ["P", "3a", 0, 0, 0], ["Te", "9d", 0.5, 0, 0.5], ["Se", "9e", 0.5, 0, 0]], "relaxed_in": "r²SCAN", "starting_structure": "a calculated one from the Alexandria database"}, "ground_state": {"method": "r²SCAN", "program": "dft", "energy_above_hull_meV_per_atom": 93, "magnetic_order": "none"}, "notes_on_the_results": {"notes": ["At P, Te and Se, a coarser mesh of k-points may change the gradient by up to a quarter, or by 0.04 × 10²¹ V/m² where it is small."]}, "run_times": {"this_property": ["r²SCAN single point with electric field gradients, 2 runs (15 atoms): 18 s (320 k-points) and 22 s (8×8×8 k-mesh) on 16 vCPUs (Intel Xeon)."]}}